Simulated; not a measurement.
{"film": "amorphous In–Ga–Zn oxide (In:Ga:Zn = 3:1:2)", "defect": "an added H₂ molecule", "method": "Plane-wave PAW DFT in our DFT code, at the one k-point (¼, ¼, ¼) and at the film's own fixed lattice. r²SCAN found the structures, with the middle of a smooth cutoff at 330 eV in the searches and then at 540 eV. HSE06, DD-PBE0 and HISS are single points at those structures, at 510 eV. DD-PBE0 has 1/ε∞ = 0.26 of exact exchange, by the film's calculated ε∞, and HISS is a double range-separated hybrid. An even number of electrons was relaxed without spin, and then tested for a lower magnetic state in r²SCAN, but in the hybrids only at saddles with a narrow gap. \"HSE06, relaxed\" is no single point, but has each structure converged again in HSE06. At each charge DFT relaxed starting structures about the site, and for a full shell that stayed there a learned potential proposed more. The lowest form at the site was taken, which needn't be the lowest in the cell. Where hops were searched, it then settled, step by step, into any lower minimum that it reaches with its electrons kept, either over less than 0.2 eV or, if that minimum is no hop away, by a way no higher than its lowest hop. Values are for the settled form unless they say otherwise. Only intact H₂ was searched, and a split pair may lie lower. Its turning is treated as a harmonic vibration, which is crude in a wide void. A formation energy has the Fermi level at the conduction edge, counts O from ½O₂ and H from ½H₂ at rest, and has Kumagai and Oba's correction for a charge's images. A level (q/q′) is the Fermi level at which those charges tie. Levels are counted from the same method's conduction edge in the perfect cell, with its atoms at rest, so a negative one is in the gap and a positive one in the band. A hop moves an O or H by over 1.5 Å to another site, or changes what an H is bonded to. It keeps any trapped electrons at every minimum and saddle on its way, and in r²SCAN has a barrier back of at least 0.15 eV. Its barrier is r²SCAN's highest saddle over the start, with no zero-point energy or correction for images. Where it has several, those within 0.1 eV of that one were tested too, and some lower ones, as where its prefactor is large. Its rate adds the waiting time over any of them that lengthens the wait by a quarter or more in some method. An untested one may still be the slowest. A rate is along that one way, and counts no time in any minimum but the start. A hop's end may fall further. A single hop may be undone, so these aren't the activation energies of diffusion. Rates are from harmonic transition-state theory with quantum modes and no thermal expansion, times Skodje and Truhlar's tunnelling factor for a parabolic barrier. A prefactor is one saddle's rate divided by exp(−barrier/kT), so it includes the zero-point energy, which the barrier leaves out. Every method's rate has r²SCAN's prefactor, in which any other mode within 15 cm⁻¹ of zero counts as 15. A site that has no such form, as one that traps nothing, has no value. A hop is a site's lowest of its sort in r²SCAN, even where the defect would sooner ionise. A site has no value where none of that sort was converged, and may have none where its search suggests a lower one, so those that have one needn't be typical. Nor has it one in a method in which the hop is shallow, with a filled level at its start or a counted saddle over the conduction edge or within 0.3 eV of it. Two sites of a cell that give the same values, as where they lead to one form, count once. Each quantity is over the sites that have it in all the methods shown, and a method that lacks over a fifth of its sites isn't shown. Sites are grouped by the metals about the vacant site, the hydroxyl's O or the hydride, and for a level about the O that was taken out.", "film's_making": "The film is modelled by 7 cubic, periodic and stoichiometric cells of 168 atoms, with no surface and no hydrogen of their own. A learned potential cooled each from a melt, at 10 K/ps from 1,900 to 700 K, at no pressure. 1 more of this film's cells was dropped for beginning to crystallise. r²SCAN relaxed the cells to zero pressure, though a cube keeps a shear stress of about 1 GPa, and aged them: it put a vacancy (neutral, and +2) or a proton at each O, or a hydride beside each metal atom, relaxed, undid that and relaxed again, and kept any form that was over 0.04 eV lower with no O–O or metal–metal bond. A wider search can still find lower ones. A sputtered or ALD film isn't made so, and its structure may differ.", "known_errors": {"levels": "At 34 sites r²SCAN's search was repeated with twice the effort and another seed. Of their 60 forms, 49 kept their energy within 0.05 eV. Seven came out lower, by up to 0.4 eV (about 30% of r²SCAN's gap), and four higher, by up to 0.75. Forms in five compositions were relaxed again in cells eight times as large, in r²SCAN at the lower cutoff and with no new search. Some bare vacancies then gave their electrons to the band, and fell by 0.4 to 1.5 eV (30% of r²SCAN's gap or more), so the small cell can hold forms that a film wouldn't. They were all three neutral ones whose filled level lay within 0.3 eV of the conduction edge, three of 13 from there to 0.7, and seven of nine at +1 within 0.6, but none of 13 deeper forms. With electrons kept at the defect, 39 levels moved by 0.05 eV (root mean square; 4% of that gap), and 81 formation energies by 0.06, but 20 others, in which more than five atoms move over 0.5 Å, by 0.18 (15%). At the same structures, 16 r²SCAN levels differed in VASP by 0.04 eV, and 40 formation energies by 0.07 (root mean squares; 3 and 5% of the gap). From each method's conduction edge, 29 levels lay on average 0.57 eV higher in r²SCAN than in the RPA with G₀W₀'s edge, and 0.40 higher in HSE06 (19 and 14% of G₀W₀'s gap). DD-PBE0's and HISS's differed from the RPA's by 2 and 5% of it (root mean squares), though their gaps are 17% wider.", "hops": "At 34 sites r²SCAN's search was repeated with twice the effort and another seed. Of their 50 lowest barriers, 37 stayed within 0.05 eV. The rest moved by a median of 24%, and three several-fold, mostly as the defect began in another form. At the full cutoff and with opposite finite differences, 12 hops' r²SCAN prefactors moved by 0.08 of a decade (root mean square; 20%), but the harmonic approximation itself wasn't tested. Converged again in cells eight times as large, in r²SCAN at the lower cutoff, 61 barriers moved by 0.10 eV (root mean square; 12% of their mean), and most where the defect rearranges the film widely. Nine more had saddles whose filled level lay over r²SCAN's conduction edge or within 0.3 eV of it, and at least four of those ionised. Even with their electrons kept at the defect, the nine fell by 25% on average (17% in HSE06 at those structures), and two by over 75%. At the same structures, 31 r²SCAN barriers differed in VASP by 0.05 eV (root mean square; 6%). Against the RPA at the same structures, 36 barriers of defects with H were on average 12% lower in r²SCAN, and 7 to 8% in HSE06 and DD-PBE0, while HISS's scattered by 12%. For 24 of bare vacancies, the root mean square difference was 5% in HSE06 and DD-PBE0, 10% in r²SCAN and 14% in HISS."}, "lab_check": {"levels": "We found no measured energy of H₂ in such a film, so that is unchecked. In crystalline ZnO, r²SCAN's harmonic H–H stretch was 1.4% under the one that measured lines imply.", "hops": "We found no measured barrier or rate that is known to be this defect's, so these values are unchecked. Models of films' anneals and transistors' drift that were built on like calculations have missed their tests against measurements."}, "density_g/cm³": 6.19, "sites": "7 in 7 cells, each chosen beside its cell's widest void", "mean_gap_eV": {"r²SCAN": 1.11, "HSE06": 2.19, "DD-PBE0": 2.98, "HISS": 3.1, "HSE06, relaxed": 2.24}, "the formation energy at charge 0, where H₂ stays whole, in eV": {"sites": 6, "mean": {"r²SCAN": 0.13, "HSE06": 0.23, "DD-PBE0": 0.22, "HISS": 0.17, "HSE06, relaxed": 0.24}, "standard_deviation": {"r²SCAN": 0.16, "HSE06": 0.17, "DD-PBE0": 0.17, "HISS": 0.15, "HSE06, relaxed": 0.17}, "least": {"r²SCAN": -0.1, "HSE06": -0.01, "DD-PBE0": -0.02, "HISS": -0.04, "HSE06, relaxed": -0.01}, "most": {"r²SCAN": 0.31, "HSE06": 0.42, "DD-PBE0": 0.41, "HISS": 0.35, "HSE06, relaxed": 0.43}}, "the barrier of the lowest hop found at charge 0 (from H₂ to one H on metal and a hydroxyl), in eV": {"sites": 6, "mean": {"r²SCAN": 0.55, "HSE06": 0.57, "DD-PBE0": 0.57, "HISS": 0.66, "HSE06, relaxed": 0.57}, "standard_deviation": {"r²SCAN": 0.25, "HSE06": 0.24, "DD-PBE0": 0.24, "HISS": 0.27, "HSE06, relaxed": 0.24}, "least": {"r²SCAN": 0.24, "HSE06": 0.34, "DD-PBE0": 0.36, "HISS": 0.41, "HSE06, relaxed": 0.32}, "most": {"r²SCAN": 0.97, "HSE06": 0.94, "DD-PBE0": 0.95, "HISS": 1.06, "HSE06, relaxed": 0.95}}, "log10 of the rate per second of the lowest hop found at charge 0 (from H₂ to one H on metal and a hydroxyl), at 100 °C": {"sites": 6, "mean": {"r²SCAN": 5.0, "HSE06": 4.9, "DD-PBE0": 4.9, "HISS": 3.7, "HSE06, relaxed": 4.9}, "standard_deviation": {"r²SCAN": 3.4, "HSE06": 2.8, "DD-PBE0": 2.8, "HISS": 2.9, "HSE06, relaxed": 2.9}}, "log10 of the rate per second of the lowest hop found at charge 0 (from H₂ to one H on metal and a hydroxyl), at 250 °C": {"sites": 6, "mean": {"r²SCAN": 7.0, "HSE06": 6.9, "DD-PBE0": 6.8, "HISS": 6.0, "HSE06, relaxed": 6.9}, "standard_deviation": {"r²SCAN": 2.4, "HSE06": 2.0, "DD-PBE0": 2.0, "HISS": 2.1, "HSE06, relaxed": 2.1}}, "log10 of the rate per second of the lowest hop found at charge 0 (from H₂ to one H on metal and a hydroxyl), at 400 °C": {"sites": 6, "mean": {"r²SCAN": 8.1, "HSE06": 8.0, "DD-PBE0": 7.9, "HISS": 7.3, "HSE06, relaxed": 8.0}, "standard_deviation": {"r²SCAN": 1.9, "HSE06": 1.6, "DD-PBE0": 1.6, "HISS": 1.6, "HSE06, relaxed": 1.6}}, "the barrier of the lowest hop found at charge 0 (H₂ moves to another place), in eV": {"sites": 6, "mean": {"r²SCAN": 0.97, "HSE06": 0.95, "DD-PBE0": 0.95, "HISS": 0.94, "HSE06, relaxed": 0.94}, "standard_deviation": {"r²SCAN": 0.45, "HSE06": 0.46, "DD-PBE0": 0.46, "HISS": 0.49, "HSE06, relaxed": 0.46}, "least": {"r²SCAN": 0.5, "HSE06": 0.46, "DD-PBE0": 0.46, "HISS": 0.44, "HSE06, relaxed": 0.45}, "most": {"r²SCAN": 1.67, "HSE06": 1.66, "DD-PBE0": 1.66, "HISS": 1.72, "HSE06, relaxed": 1.66}}, "log10 of the rate per second of the lowest hop found at charge 0 (H₂ moves to another place), at 100 °C": {"sites": 6, "mean": {"r²SCAN": -1.3, "HSE06": -1.1, "DD-PBE0": -1.0, "HISS": -1.0, "HSE06, relaxed": -1.0}, "standard_deviation": {"r²SCAN": 6.2, "HSE06": 6.4, "DD-PBE0": 6.3, "HISS": 6.6, "HSE06, relaxed": 6.4}}, "log10 of the rate per second of the lowest hop found at charge 0 (H₂ moves to another place), at 250 °C": {"sites": 6, "mean": {"r²SCAN": 2.5, "HSE06": 2.7, "DD-PBE0": 2.7, "HISS": 2.8, "HSE06, relaxed": 2.7}, "standard_deviation": {"r²SCAN": 4.5, "HSE06": 4.6, "DD-PBE0": 4.6, "HISS": 4.7, "HSE06, relaxed": 4.6}}, "log10 of the rate per second of the lowest hop found at charge 0 (H₂ moves to another place), at 400 °C": {"sites": 6, "mean": {"r²SCAN": 4.6, "HSE06": 4.8, "DD-PBE0": 4.8, "HISS": 4.8, "HSE06, relaxed": 4.8}, "standard_deviation": {"r²SCAN": 3.5, "HSE06": 3.6, "DD-PBE0": 3.6, "HISS": 3.7, "HSE06, relaxed": 3.6}}}